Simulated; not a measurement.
{"material": "amorphous B₀.₇Si₀.₃O₁N₀.₄₃ on Si", "family": "amorphous insulators on silicon, germanium and other cubic channels", "design": {"channel": "Si", "host": "B", "guest": "Si", "share": 0.3, "nitrogen": 0.3}, "what": "one periodic stack of amorphous B₀.₇Si₀.₃O₁N₀.₄₃ and Si(001), with two interfaces", "formula": "B42N30O70Si106", "method": "A stack is periodic, with two abrupt interfaces on Si(001), and has no native oxide, interlayer, hydrogen or fixed charge. The insulator has just enough extra anions to take the electrons of the faces' cut bonds. The insulator was melted and quenched between the faces by the learned potential PET-MAD, with every mass set to 25 u, under restraints that keep the channel whole, its back bonds free of anions, the anions apart and the film unpolarised. Then r²SCAN relaxed it for up to about eight steps at one k-point, with the channel's inner planes held, and lined up the two sides by the potentials at their atoms. The insulator's edges are medians over 6 cells of the glass alone, which PET-MAD quenched and r²SCAN relaxed. They are from PBE0 with 1/ε∞ of exact exchange, in one snapshot of PET-MAD's zero-point and 300 K vibrations. The channel's edges are HSE06's at r²SCAN's lattice, with the valence edge raised as spin–orbit coupling raises r²SCAN's. The code is our DFT code, but for the channel's lattice and spin–orbit shift and the glass's ε∞, which are VASP's.", "check_against_measurements": {"summary": "This method failed its check, against internal photoemission from one group on 12 channels and photoemission from seven groups on silicon. Between channels, a change in the insulator's conduction edge over the channel's valence edge was 0.68 eV off (root mean square), where 0.5 was allowed and predicting no change gives 0.70. A change of insulator was 0.69 eV off for electrons, against 0.64, and 0.87 for holes, against 0.92. Without silica, both were about twice as far off as predicting no change. Against internal photoemission, the conduction edges of insulators other than silica lay 0.5 eV too low on silicon, on average, and 0.5 eV too high on germanium. Barriers for holes were 0.7 eV too high on average, and Al₂O₃'s and HfO₂'s on silicon 0.9 to 2.3 eV too high. Nine of the alloy channels weren't compared, SiGe among them. The channel's gap, which the barrier for electrons subtracts, is unchecked, as are the density, the permittivity and the bonds.", "properties": {}}, "caveats": ["The potential feels no long-range field, and it sets where the ions near the interface end up, and so the interface's dipole. Melting eight pairs again in r²SCAN moved their mean barriers by up to 0.7 eV, and the standard errors leave that out.", "A stack has a gap if r²SCAN gives it over 0.3 eV at its one k-point. The others are averaged in, and the mean is unsound if they are the majority.", "By our own rule, a cell is partly crystallised if its cations' strongest Bragg peak is over half a perfect crystal's. Glassy ones have 0.15 to 0.4 of it, and some lie between.", "The hybrid's gaps of these glasses can miss those of real films by about 2 eV either way. Silica's is 9.9 eV against a measured 8.9 (Afanas'ev and Stesmans, 2000)."], "this_stack": {"electron_barrier_ev": 2.192, "hole_barrier_ev": 4.563, "r2scan_gap_at_one_k_point_ev": 1.196}, "mean_of_all_stacks": {"electron_barrier_ev": 3.268, "hole_barrier_ev": 3.485, "percent_with_a_gap": 50.0}, "partly_crystallised": false, "strongest_bragg_peak_of_the_cations": 0.178, "mean_atom_of_the_channel_faces": {"bonds_to_insulator_anions": 2.062, "bonds_to_insulator_cations": 0.0, "bonds_along_the_face": 0.0, "share_with_under_four_bonds": 0.0}, "largest_force_left_ev_angstrom": 0.092, "quench_ps": 13.8, "structure_from_learned_potential": {"lattice_angstrom": [[10.88, 0.0, 0.0], [0.0, 10.88, 0.0], [0.0, 0.0, 32.222]], "sites_fractional": [["Si", 0.9681, 0.9707, 0.4233], ["Si", 0.2469, 0.2759, 0.4265], ["Si", 0.969, 0.4889, 0.4274], ["Si", 0.2867, 0.7767, 0.4217], ["Si", 0.4854, 0.9855, 0.4154], ["Si", 0.7691, 0.2616, 0.4182], ["Si", 0.4658, 0.4741, 0.4206], ["Si", 0.7622, 0.7703, 0.4161], ["Si", 0.1115, 0.3789, 0.3815], ["Si", 0.3611, 0.1313, 0.3826], ["Si", 0.1231, 0.8712, 0.3841], ["Si", 0.3716, 0.623, 0.3782], ["Si", 0.6162, 0.3687, 0.3806], ["Si", 0.8736, 0.1154, 0.3788], ["Si", 0.6211, 0.8741, 0.3746], ["Si", 0.8752, 0.6229, 0.3794], ["Si", 0.9998, 0.2463, 0.3383], ["Si", 0.2437, 0.0, 0.3397], ["Si", 0.0023, 0.7478, 0.3386], ["Si", 0.2427, 0.4969, 0.3383], ["Si", 0.4936, 0.2454, 0.3382], ["Si", 0.7481, 0.9994, 0.3356], ["Si", 0.4978, 0.7442, 0.3359], ["Si", 0.7446, 0.4983, 0.3387], ["Si", 0.125, 0.125, 0.2954], ["Si", 0.375, 0.375, 0.2954], ["Si", 0.125, 0.625, 0.2954], ["Si", 0.375, 0.875, 0.2954], ["Si", 0.625, 0.125, 0.2954], ["Si", 0.875, 0.375, 0.2954], ["Si", 0.625, 0.625, 0.2954], ["Si", 0.875, 0.875, 0.2954], ["Si", 0.0, 0.0, 0.2532], ["Si", 0.25, 0.25, 0.2532], ["Si", 0.0, 0.5, 0.2532], ["Si", 0.25, 0.75, 0.2532], ["Si", 0.5, 0.0, 0.2532], ["Si", 0.75, 0.25, 0.2532], ["Si", 0.5, 0.5, 0.2532], ["Si", 0.75, 0.75, 0.2532], ["Si", 0.125, 0.375, 0.211], ["Si", 0.375, 0.125, 0.211], ["Si", 0.125, 0.875, 0.211], ["Si", 0.375, 0.625, 0.211], ["Si", 0.625, 0.375, 0.211], ["Si", 0.875, 0.125, 0.211], ["Si", 0.625, 0.875, 0.211], ["Si", 0.875, 0.625, 0.211], ["Si", 0.0, 0.25, 0.1688], ["Si", 0.25, 0.0, 0.1688], ["Si", 0.0, 0.75, 0.1688], ["Si", 0.25, 0.5, 0.1688], ["Si", 0.5, 0.25, 0.1688], ["Si", 0.75, 0.0, 0.1688], ["Si", 0.5, 0.75, 0.1688], ["Si", 0.75, 0.5, 0.1688], ["Si", 0.125, 0.125, 0.1266], ["Si", 0.375, 0.375, 0.1266], ["Si", 0.125, 0.625, 0.1266], ["Si", 0.375, 0.875, 0.1266], ["Si", 0.625, 0.125, 0.1266], ["Si", 0.875, 0.375, 0.1266], ["Si", 0.625, 0.625, 0.1266], ["Si", 0.875, 0.875, 0.1266], ["Si", 0.0008, 0.0009, 0.0848], ["Si", 0.2536, 0.2493, 0.0834], ["Si", 0.994, 0.5069, 0.0876], ["Si", 0.2534, 0.7462, 0.0868], ["Si", 0.5039, 0.9979, 0.0813], ["Si", 0.7542, 0.2477, 0.0848], ["Si", 0.5025, 0.4975, 0.083], ["Si", 0.7461, 0.7533, 0.0818], ["Si", 0.1262, 0.3902, 0.0488], ["Si", 0.3833, 0.1299, 0.0386], ["Si", 0.1301, 0.8725, 0.047], ["Si", 0.3702, 0.6221, 0.0429], ["Si", 0.6371, 0.3754, 0.0421], ["Si", 0.8798, 0.1249, 0.0411], ["Si", 0.6272, 0.8734, 0.0337], ["Si", 0.878, 0.629, 0.0427], ["Si", 0.9931, 0.2822, 0.0073], ["Si", 0.2743, 0.9708, 0.005], ["Si", 0.0211, 0.7406, 0.003], ["Si", 0.2079, 0.5384, 0.0025], ["Si", 0.5363, 0.238, 0.9978], ["Si", 0.741, 0.0292, 0.9937], ["Si", 0.465, 0.7588, 0.9974], ["Si", 0.7862, 0.4781, 0.0005], ["N", 0.4278, 0.7128, 0.5329], ["O", 0.2184, 0.3309, 0.7477], ["O", 0.1213, 0.3603, 0.8227], ["B", 0.7416, 0.6687, 0.644], ["O", 0.1727, 0.2192, 0.4688], ["B", 0.5005, 0.0922, 0.5478], ["O", 0.8809, 0.9799, 0.8512], ["O", 0.4102, 0.3632, 0.5205], ["O", 0.3718, 0.8734, 0.9845], ["B", 0.366, 0.4961, 0.851], ["B", 0.3342, 0.059, 0.6697], ["O", 0.9945, 0.4182, 0.6105], ["N", 0.4616, 0.9587, 0.8792], ["B", 0.4457, 0.8529, 0.674], ["O", 0.0229, 0.0284, 0.467], ["B", 0.1023, 0.8184, 0.8149], ["O", 0.6404, 0.5448, 0.785], ["N", 0.3545, 0.3831, 0.4462], ["O", 0.3766, 0.1173, 0.6354], ["O", 0.5252, 0.5513, 0.46], ["O", 0.2563, 0.4752, 0.5812], ["O", 0.6348, 0.1317, 0.981], ["O", 0.3613, 0.5586, 0.6505], ["Si", 0.0376, 0.094, 0.5881], ["O", 0.2508, 0.5654, 0.7215], ["O", 0.8778, 0.3804, 0.7852], ["N", 0.6568, 0.0398, 0.8655], ["O", 0.2871, 0.2815, 0.9116], ["Si", 0.8385, 0.5684, 0.5135], ["B", 0.6474, 0.8881, 0.7704], ["B", 0.0921, 0.0429, 0.806], ["O", 0.4953, 0.8447, 0.6337], ["O", 0.8607, 0.8702, 0.4367], ["Si", 0.0553, 0.1541, 0.4917], ["N", 0.3719, 0.7378, 0.8804], ["B", 0.6911, 0.7107, 0.8621], ["B", 0.4686, 0.6271, 0.5581], ["N", 0.6278, 0.6391, 0.8932], ["N", 0.7944, 0.6695, 0.8371], ["O", 0.7999, 0.218, 0.7444], ["O", 0.9178, 0.337, 0.6823], ["N", 0.7318, 0.8875, 0.6027], ["B", 0.4459, 0.9934, 0.7346], ["N", 0.4199, 0.4629, 0.8141], ["O", 0.0804, 0.1239, 0.5413], ["B", 0.8479, 0.8219, 0.5254], ["Si", 0.7476, 0.6479, 0.787], ["O", 0.13, 0.9995, 0.6134], ["N", 0.0208, 0.9576, 0.9117], ["N", 0.4254, 0.4856, 0.8943], ["N", 0.2427, 0.5616, 0.8524], ["Si", 0.5797, 0.9395, 0.6064], ["Si", 0.5161, 0.1076, 0.8637], ["O", 0.789, 0.7632, 0.6635], ["Si", 0.1126, 0.4774, 0.8541], ["B", 0.1531, 0.9553, 0.9218], ["O", 0.9013, 0.5168, 0.4726], ["B", 0.1899, 0.4961, 0.5458], ["B", 0.5908, 0.4488, 0.7138], ["Si", 0.3792, 0.5969, 0.6981], ["O", 0.3052, 0.2026, 0.8093], ["N", 0.4355, 0.1896, 0.5694], ["N", 0.7393, 0.53, 0.9551], ["B", 0.8158, 0.9581, 0.5765], ["O", 0.8969, 0.041, 0.5918], ["N", 0.1198, 0.6451, 0.9817], ["O", 0.9904, 0.765, 0.8211], ["O", 0.8622, 0.5893, 0.7616], ["B", 0.8325, 0.2629, 0.783], ["O", 0.209, 0.7778, 0.8312], ["B", 0.1394, 0.0895, 0.6445], ["B", 0.7696, 0.8789, 0.6467], ["O", 0.2118, 0.0749, 0.6786], ["Si", 0.1617, 0.445, 0.7226], ["Si", 0.4909, 0.5448, 0.7804], ["N", 0.7244, 0.2139, 0.4685], ["O", 0.4, 0.3327, 0.6268], ["O", 0.8881, 0.371, 0.9882], ["B", 0.1915, 0.5855, 0.4722], ["Si", 0.7676, 0.0492, 0.8281], ["O", 0.7703, 0.2605, 0.5413], ["Si", 0.468, 0.635, 0.9065], ["O", 0.6809, 0.7051, 0.4531], ["O", 0.9355, 0.2426, 0.493], ["O", 0.5305, 0.9762, 0.5608], ["B", 0.7642, 0.372, 0.5607], ["N", 0.5206, 0.898, 0.7549], ["Si", 0.3735, 0.4701, 0.611], ["B", 0.3489, 0.7086, 0.502], ["O", 0.7319, 0.1958, 0.6671], ["N", 0.5311, 0.1591, 0.5102], ["N", 0.2657, 0.7025, 0.471], ["B", 0.3371, 0.4142, 0.4903], ["B", 0.928, 0.9289, 0.9447], ["O", 0.6925, 0.3998, 0.7043], ["B", 0.9245, 0.4805, 0.764], ["B", 0.3626, 0.8741, 0.8868], ["B", 0.469, 0.7767, 0.7444], ["O", 0.9488, 0.8338, 0.9706], ["O", 0.7714, 0.9791, 0.6716], ["O", 0.9896, 0.5586, 0.8459], ["O", 0.4519, 0.6899, 0.7745], ["B", 0.9747, 0.4673, 0.5726], ["O", 0.662, 0.3912, 0.5848], ["O", 0.1428, 0.3995, 0.6747], ["N", 0.1848, 0.0211, 0.9616], ["N", 0.4859, 0.5014, 0.7243], ["O", 0.2458, 0.9156, 0.8984], ["O", 0.8127, 0.1897, 0.8166], ["O", 0.8757, 0.3647, 0.4197], ["B", 0.4003, 0.1433, 0.7909], ["O", 0.0346, 0.4812, 0.7444], ["O", 0.5823, 0.056, 0.4464], ["N", 0.0655, 0.1928, 0.6298], ["O", 0.3896, 0.8816, 0.4357], ["O", 0.2491, 0.4448, 0.9647], ["O", 0.8234, 0.9983, 0.951], ["N", 0.4336, 0.7458, 0.7016], ["B", 0.6318, 0.6061, 0.4727], ["N", 0.6935, 0.5772, 0.6259], ["B", 0.2687, 0.6907, 0.8553], ["B", 0.626, 0.5032, 0.5993], ["O", 0.8191, 0.9371, 0.5336], ["B", 0.4024, 0.2147, 0.6107], ["N", 0.241, 0.4969, 0.504], ["O", 0.1032, 0.572, 0.4449], ["O", 0.0933, 0.1447, 0.7808], ["B", 0.6913, 0.5798, 0.9239], ["O", 0.0811, 0.0605, 0.8485], ["O", 0.1028, 0.9261, 0.7913], ["Si", 0.1761, 0.3564, 0.9335], ["N", 0.856, 0.4672, 0.5541], ["N", 0.4127, 0.9713, 0.6916], ["O", 0.6868, 0.56, 0.5074], ["O", 0.4851, 0.3227, 0.9597], ["O", 0.0675, 0.5187, 0.5491], ["O", 0.5011, 0.2364, 0.8861], ["N", 0.4989, 0.5391, 0.5852], ["B", 0.1368, 0.1333, 0.9617], ["B", 0.6113, 0.1435, 0.475], ["O", 0.5012, 0.1233, 0.8139], ["O", 0.6351, 0.8196, 0.8526], ["O", 0.7002, 0.7725, 0.7648], ["B", 0.8115, 0.2393, 0.5012], ["B", 0.4603, 0.2547, 0.5309], ["Si", 0.1815, 0.2634, 0.7907], ["B", 0.5884, 0.9259, 0.868], ["Si", 0.7932, 0.2838, 0.7003], ["B", 0.7037, 0.08, 0.6574], ["O", 0.6059, 0.0656, 0.6321], ["O", 0.718, 0.9814, 0.7861], ["O", 0.0872, 0.4182, 0.9002], ["O", 0.3968, 0.0983, 0.7511], ["B", 0.9904, 0.001, 0.8703], ["N", 0.8829, 0.7113, 0.5237], ["Si", 0.0325, 0.3347, 0.6492], ["N", 0.0913, 0.246, 0.9627], ["B", 0.9298, 0.6653, 0.837], ["Si", 0.4285, 0.3382, 0.9134], ["O", 0.4776, 0.6771, 0.9549]]}, "structure_after_r2scan": {"lattice_angstrom": [[10.88, 0.0, 0.0], [0.0, 10.88, 0.0], [0.0, 0.0, 32.222]], "sites_fractional": [["Si", 0.9692, 0.97, 0.4224], ["Si", 0.2511, 0.2759, 0.4257], ["Si", 0.9749, 0.4919, 0.4263], ["Si", 0.2893, 0.7796, 0.4207], ["Si", 0.4869, 0.9888, 0.4158], ["Si", 0.7704, 0.2645, 0.4188], ["Si", 0.4684, 0.4743, 0.4205], ["Si", 0.7626, 0.7714, 0.4161], ["Si", 0.1133, 0.3785, 0.3819], ["Si", 0.3629, 0.132, 0.3824], ["Si", 0.1243, 0.8714, 0.3835], ["Si", 0.3732, 0.6238, 0.3783], ["Si", 0.617, 0.3684, 0.3807], ["Si", 0.8737, 0.1176, 0.3793], ["Si", 0.622, 0.8767, 0.3752], ["Si", 0.8751, 0.6247, 0.3796], ["Si", 0.0006, 0.2469, 0.3381], ["Si", 0.2452, 0.0004, 0.3392], ["Si", 0.002, 0.7483, 0.3381], ["Si", 0.2437, 0.4972, 0.3381], ["Si", 0.4947, 0.246, 0.3378], ["Si", 0.7495, 0.0006, 0.3356], ["Si", 0.4993, 0.7456, 0.3359], ["Si", 0.7455, 0.4991, 0.3386], ["Si", 0.125, 0.125, 0.2954], ["Si", 0.375, 0.375, 0.2954], ["Si", 0.125, 0.625, 0.2954], ["Si", 0.375, 0.875, 0.2954], ["Si", 0.625, 0.125, 0.2954], ["Si", 0.875, 0.375, 0.2954], ["Si", 0.625, 0.625, 0.2954], ["Si", 0.875, 0.875, 0.2954], ["Si", 0.0, 0.0, 0.2532], ["Si", 0.25, 0.25, 0.2532], ["Si", 0.0, 0.5, 0.2532], ["Si", 0.25, 0.75, 0.2532], ["Si", 0.5, 0.0, 0.2532], ["Si", 0.75, 0.25, 0.2532], ["Si", 0.5, 0.5, 0.2532], ["Si", 0.75, 0.75, 0.2532], ["Si", 0.125, 0.375, 0.211], ["Si", 0.375, 0.125, 0.211], ["Si", 0.125, 0.875, 0.211], ["Si", 0.375, 0.625, 0.211], ["Si", 0.625, 0.375, 0.211], ["Si", 0.875, 0.125, 0.211], ["Si", 0.625, 0.875, 0.211], ["Si", 0.875, 0.625, 0.211], ["Si", 0.0, 0.25, 0.1688], ["Si", 0.25, 0.0, 0.1688], ["Si", 0.0, 0.75, 0.1688], ["Si", 0.25, 0.5, 0.1688], ["Si", 0.5, 0.25, 0.1688], ["Si", 0.75, 0.0, 0.1688], ["Si", 0.5, 0.75, 0.1688], ["Si", 0.75, 0.5, 0.1688], ["Si", 0.125, 0.125, 0.1266], ["Si", 0.375, 0.375, 0.1266], ["Si", 0.125, 0.625, 0.1266], ["Si", 0.375, 0.875, 0.1266], ["Si", 0.625, 0.125, 0.1266], ["Si", 0.875, 0.375, 0.1266], ["Si", 0.625, 0.625, 0.1266], ["Si", 0.875, 0.875, 0.1266], ["Si", 0.0013, 0.0009, 0.0849], ["Si", 0.2534, 0.2497, 0.0838], ["Si", 0.9941, 0.5067, 0.0873], ["Si", 0.2529, 0.7466, 0.0866], ["Si", 0.5042, 0.998, 0.0817], ["Si", 0.7551, 0.2476, 0.0848], ["Si", 0.5027, 0.4978, 0.0834], ["Si", 0.7467, 0.7527, 0.0821], ["Si", 0.128, 0.3902, 0.0486], ["Si", 0.384, 0.1315, 0.039], ["Si", 0.1292, 0.8734, 0.0465], ["Si", 0.3717, 0.622, 0.0429], ["Si", 0.6373, 0.3762, 0.0423], ["Si", 0.8831, 0.1265, 0.0407], ["Si", 0.6289, 0.8753, 0.0342], ["Si", 0.8784, 0.6307, 0.0422], ["Si", 0.9947, 0.285, 0.0068], ["Si", 0.2752, 0.9728, 0.0059], ["Si", 0.0227, 0.741, 0.0025], ["Si", 0.2105, 0.5386, 0.003], ["Si", 0.5387, 0.2369, 0.9987], ["Si", 0.7433, 0.0303, 0.9946], ["Si", 0.4663, 0.7626, 0.999], ["Si", 0.7862, 0.4781, 0.0012], ["N", 0.4417, 0.7129, 0.5289], ["O", 0.2197, 0.3332, 0.7461], ["O", 0.1286, 0.368, 0.8215], ["B", 0.7604, 0.6756, 0.6429], ["O", 0.1759, 0.2191, 0.4679], ["B", 0.4966, 0.092, 0.5495], ["O", 0.8859, 0.9935, 0.8511], ["O", 0.4079, 0.363, 0.5219], ["O", 0.3712, 0.8744, 0.9852], ["B", 0.3776, 0.5005, 0.8515], ["B", 0.3401, 0.0589, 0.6699], ["O", 0.0158, 0.3909, 0.6022], ["N", 0.4653, 0.963, 0.8792], ["B", 0.4501, 0.8535, 0.6746], ["O", 0.0262, 0.0257, 0.4661], ["B", 0.1101, 0.8255, 0.8167], ["O", 0.6512, 0.5525, 0.7832], ["N", 0.3585, 0.3818, 0.4466], ["O", 0.3779, 0.1481, 0.644], ["O", 0.5322, 0.5477, 0.4599], ["O", 0.2701, 0.4997, 0.5801], ["O", 0.6369, 0.132, 0.981], ["O", 0.38, 0.571, 0.6486], ["Si", 0.0423, 0.0802, 0.5843], ["O", 0.2522, 0.5591, 0.7162], ["O", 0.8816, 0.3915, 0.7864], ["N", 0.6603, 0.0445, 0.8651], ["O", 0.2929, 0.2868, 0.9107], ["Si", 0.8469, 0.5717, 0.5128], ["B", 0.6548, 0.894, 0.7708], ["B", 0.0986, 0.0485, 0.8069], ["O", 0.4966, 0.8428, 0.6341], ["O", 0.8614, 0.8711, 0.4371], ["Si", 0.0589, 0.1523, 0.4898], ["N", 0.3773, 0.7424, 0.8814], ["B", 0.6963, 0.7182, 0.8622], ["B", 0.4893, 0.6321, 0.5543], ["N", 0.635, 0.6497, 0.8941], ["N", 0.8017, 0.6762, 0.8378], ["O", 0.822, 0.228, 0.7431], ["O", 0.9066, 0.3189, 0.6708], ["N", 0.7297, 0.8909, 0.6014], ["B", 0.4568, 0.9988, 0.734], ["N", 0.4338, 0.4676, 0.815], ["O", 0.0884, 0.1197, 0.5389], ["B", 0.8383, 0.8242, 0.5217], ["Si", 0.7577, 0.6562, 0.7873], ["O", 0.1331, 0.9802, 0.6077], ["N", 0.0233, 0.965, 0.9119], ["N", 0.4349, 0.4911, 0.8951], ["N", 0.2539, 0.5651, 0.8517], ["Si", 0.5771, 0.9371, 0.6053], ["Si", 0.5195, 0.1119, 0.8642], ["O", 0.8103, 0.7735, 0.6602], ["Si", 0.1215, 0.484, 0.8538], ["B", 0.1558, 0.9602, 0.9222], ["O", 0.9169, 0.5234, 0.4731], ["B", 0.1996, 0.5092, 0.5451], ["B", 0.6004, 0.4576, 0.7142], ["Si", 0.3852, 0.5988, 0.6972], ["O", 0.3116, 0.2091, 0.8075], ["N", 0.4291, 0.1878, 0.5714], ["N", 0.7347, 0.5269, 0.9556], ["B", 0.8106, 0.9551, 0.5729], ["O", 0.9011, 0.0304, 0.5866], ["N", 0.1209, 0.6432, 0.9821], ["O", 0.9967, 0.7778, 0.8253], ["O", 0.8749, 0.5998, 0.7624], ["B", 0.8405, 0.2729, 0.7828], ["O", 0.2169, 0.7807, 0.8312], ["B", 0.1443, 0.0653, 0.6403], ["B", 0.773, 0.8866, 0.6446], ["O", 0.2154, 0.0422, 0.674], ["Si", 0.1604, 0.4402, 0.7184], ["Si", 0.5009, 0.5504, 0.7808], ["N", 0.724, 0.2158, 0.4694], ["O", 0.4141, 0.3487, 0.6236], ["O", 0.8903, 0.3746, 0.988], ["B", 0.1972, 0.5876, 0.4708], ["Si", 0.7712, 0.0585, 0.828], ["O", 0.778, 0.264, 0.5417], ["Si", 0.4751, 0.6416, 0.9079], ["O", 0.6842, 0.7065, 0.454], ["O", 0.9382, 0.2385, 0.4922], ["O", 0.5205, 0.973, 0.5609], ["B", 0.7755, 0.3753, 0.5611], ["N", 0.5285, 0.9023, 0.7549], ["Si", 0.3902, 0.4858, 0.608], ["B", 0.3596, 0.7116, 0.4989], ["O", 0.6976, 0.1947, 0.6753], ["N", 0.5336, 0.1621, 0.5133], ["N", 0.2702, 0.7047, 0.4699], ["B", 0.3396, 0.4149, 0.4904], ["B", 0.9309, 0.9306, 0.9446], ["O", 0.7045, 0.4104, 0.7056], ["B", 0.9289, 0.4865, 0.763], ["B", 0.3658, 0.8787, 0.8874], ["B", 0.4747, 0.7814, 0.7453], ["O", 0.9534, 0.8307, 0.9681], ["O", 0.7643, 0.9849, 0.6703], ["O", 0.0003, 0.5671, 0.845], ["O", 0.4606, 0.6952, 0.7757], ["B", 0.9873, 0.4647, 0.5696], ["O", 0.6789, 0.3949, 0.5876], ["O", 0.1378, 0.3844, 0.6722], ["N", 0.1877, 0.0248, 0.9618], ["N", 0.493, 0.5066, 0.7244], ["O", 0.249, 0.9185, 0.8989], ["O", 0.8119, 0.2001, 0.8157], ["O", 0.874, 0.3699, 0.4224], ["B", 0.4076, 0.149, 0.7901], ["O", 0.0298, 0.4755, 0.7383], ["O", 0.5773, 0.058, 0.4492], ["N", 0.0721, 0.1717, 0.6278], ["O", 0.3919, 0.8843, 0.436], ["O", 0.2543, 0.4467, 0.9649], ["O", 0.825, 0.9977, 0.9518], ["N", 0.4344, 0.7495, 0.7032], ["B", 0.6381, 0.6035, 0.4723], ["N", 0.7045, 0.5835, 0.628], ["B", 0.2771, 0.6943, 0.8555], ["B", 0.6425, 0.5097, 0.5997], ["O", 0.8, 0.937, 0.5299], ["B", 0.4064, 0.2262, 0.6126], ["N", 0.2461, 0.501, 0.5031], ["O", 0.1113, 0.5734, 0.4427], ["O", 0.0976, 0.1502, 0.7815], ["B", 0.6964, 0.5827, 0.9239], ["O", 0.0881, 0.0664, 0.8492], ["O", 0.1123, 0.9319, 0.7924], ["Si", 0.1815, 0.3595, 0.9334], ["N", 0.8667, 0.4706, 0.5535], ["N", 0.4238, 0.9744, 0.6914], ["O", 0.6958, 0.5556, 0.5063], ["O", 0.4879, 0.3216, 0.9603], ["O", 0.0772, 0.5317, 0.5499], ["O", 0.5063, 0.2423, 0.8857], ["N", 0.519, 0.5478, 0.583], ["B", 0.139, 0.1371, 0.9613], ["B", 0.6108, 0.1464, 0.477], ["O", 0.5053, 0.1271, 0.8141], ["O", 0.6372, 0.824, 0.8504], ["O", 0.7103, 0.7801, 0.7646], ["B", 0.8146, 0.2398, 0.5011], ["B", 0.458, 0.2551, 0.533], ["Si", 0.1866, 0.269, 0.79], ["B", 0.592, 0.9301, 0.8669], ["Si", 0.7912, 0.2837, 0.6986], ["B", 0.6876, 0.0821, 0.6586], ["O", 0.5987, 0.0663, 0.63], ["O", 0.7244, 0.9889, 0.7859], ["O", 0.0955, 0.4239, 0.8995], ["O", 0.409, 0.1063, 0.7498], ["B", 0.995, 0.0095, 0.8709], ["N", 0.8826, 0.7167, 0.5245], ["Si", 0.035, 0.3159, 0.6441], ["N", 0.0934, 0.2503, 0.9618], ["B", 0.9376, 0.6734, 0.8383], ["Si", 0.4344, 0.343, 0.9141], ["O", 0.4839, 0.6834, 0.956]]}, "definitions": "The barrier for holes is the channel's valence edge less the insulator's, and that for electrons is the insulator's conduction edge less the channel's. By our own rule, the glass's valence edge passes over one filled level for every 20 anions, which in oxides usually puts it 0.2 to 0.7 eV under the highest, and with nitrogen can put it further. Its conduction edge passes over up to as many empty levels that are spread over fewer than ten atoms.", "run_times": ["r²SCAN and HSE06 on the channel's crystal in our DFT code (8 atoms): 26 s on 16 vCPUs (Intel Xeon).", "melt, quench and vibrations of the glass with PET-MAD, 6 runs (129 atoms): 1,791 to 3,150 s each on 4 vCPUs (AMD EPYC, Intel Xeon).", "r²SCAN relaxation of the glass in our DFT code, 6 runs (129 atoms): 196 to 467 s each on 16 vCPUs (AMD EPYC, Intel Xeon).", "levels of the glass in our DFT code, once with HSE06 and twice with dielectric-dependent PBE0, 6 runs (129 atoms): 219 to 425 s each on 16 vCPUs (AMD EPYC, Intel Xeon).", "melt and quench of the insulator on the channel with PET-MAD, 10 runs (248 atoms): 648 to 3,205 s each on 16 vCPUs (AMD EPYC, Intel Xeon).", "r²SCAN relaxation of the stack in our DFT code, 10 runs (248 atoms): 106 to 314 s each on 16 vCPUs (AMD EPYC, Intel Xeon)."]}